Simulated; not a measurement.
{"formula": "Nb3CrGa2C2", "space_group": "P3m1", "property": "magnetic ground state among collinear orders", "method": {"name": "r²SCAN", "program": "dft", "known_error": "On metals of V to Ni other than oxides and halides in our tests, it told rightly whether a magnet has a net moment or is an antiferromagnet in 82 of 96, made strong magnets' net moments 14% too large on average, and gave moments to 13 of 22 that have no magnetic order. Its competing phases and elements may have used any of our builds. Put on one zero, their energies agreed within 0.13 meV per atom in nine of ten, but about one magnetic run in fifty ended in another state."}, "notes": ["The moments are spins alone, and a site's is that within a sphere whose radius is about 0.4 of its atom's shortest bond.", "A label such as Nb1 counts that element's sites, in the structure's order.", "The polarisation is averaged over about 0.1 eV.", "Moments that are too large can reverse the polarisation's sign, as they do in iron.", "r²SCAN puts the magnetic metals Cr, Fe and Co too low in energy beside many of their compounds, so one that has been made can seem unstable, most of all where that element is among its competing phases.", "In our tests r²SCAN made most magnetic metals' net moments too large, a few by over half. A weak moment can be several times too large, and even a large one may not be real."], "caution": "Some of these results are doubtful; see the notes after them.", "structure": {"cell": {"a": 3.097, "c": 13.391}, "sites": [["Nb", "1a", 0, 0, 0], ["Nb", "1a", 0, 0, 0.327], ["Nb", "1b", "1/3", "2/3", 0.5118], ["Cr", "1b", "1/3", "2/3", 0.8324], ["Ga", "1a", 0, 0, 0.6768], ["Ga", "1b", "1/3", "2/3", 0.163], ["C", "1c", "2/3", "1/3", 0.4199], ["C", "1c", "2/3", "1/3", 0.9019]], "relaxed_in": "r²SCAN", "starting_structure": "a calculated one from the Open Quantum Materials Database"}, "values": {"magnetic_order": "ferromagnetic", "kind_of_order_is_decided_in_this_method": false, "net_moment_μB_per_formula_unit": 2.28, "magnetisation_T": 0.24, "site_moments_μB": {"Nb1": -0.06, "Cr": 2.05, "C2": -0.12}, "spin_polarisation_at_fermi_level_percent": 16, "list_of_orders": [{"order": "parallel spins", "energy_meV_per_magnetic_atom": 0}, {"order": "spins opposed in none of the Cr–Cr pairs at 3.10 Å, none at 5.36 Å and all at 13.39 Å", "energy_meV_per_magnetic_atom": 2.7}, {"order": "spins opposed in 1/3 of the Cr–Cr pairs at 3.10 Å, 2/3 at 5.36 Å and none at 13.39 Å", "energy_meV_per_magnetic_atom": 57}, {"order": "spins opposed in 2/3 of the Cr–Cr pairs at 3.10 Å, 1/3 at 5.36 Å and none at 13.39 Å", "energy_meV_per_magnetic_atom": 120}]}, "ground_state": {"method": "r²SCAN", "program": "dft", "energy_above_hull_meV_per_atom": 55}, "notes_on_the_results": {"notes": ["By their coarse meshes of k-points, the list's energies can be several meV off.", "The magnetic order is undecided, since the lowest states are too close to rank with confidence. One of them has opposed spins and no net moment, and the values are for another.", "This is the lowest state found from ten collinear starts. The list's distances and energies, per Cr, are from rougher runs with fewer k-points, on the structure relaxed from parallel spins. With the full k-points, and relaxed only where that promised a gain, the best other state lies 2.5 meV per Cr higher. The list leaves out further states, from +145 up."]}}